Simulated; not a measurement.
{"formula": "Sr2RhIr", "space_group": "Amm2", "property": "orbital make-up of the electronic states", "method": {"name": "r²SCAN, with Löwdin's projections of the states", "program": "our DFT code", "known_error": "In our tests on 61 crystals, our DFT code and VASP agreed within 0.05 eV on a centre and 1 point on a share nine times in ten, but another choice of orbitals often changes a share by 10 to 60% of itself, and typically moves a centre by 0.1 eV, or by 0.3 for an early metal's d and 0.7 for a metal's p."}, "notes": ["Our DFT code projects the states on free atoms' orbitals, made orthogonal by Löwdin's method, and our own script averages over energy, so counts and shares are approximate.", "A shell's centre is the mean energy of the middle 80% of its filled states, over all its element's atoms, and its marks are the means around their 10% and 90% points. Its count includes its share of the bonds, so a formally empty shell has one too.", "Energies are from the Fermi level, and states are counted down to −12 eV. A shell may have gaps between its marks, so its centre is a mean and needn't be a level. Weight in a distant band can pull a mark far out, and the centre too.", "Densities of states are of both spins, and are converged to about 5%, except beside narrow peaks and in dips. Those at the Fermi level are averaged over about 0.1 eV, so beside a steep edge they take in its tail.", "The rest of the states lies in shells that aren't named, such as most elements' outer s, or in no orbital, as between the atoms. Most metals' empty p shells aren't projected on, so their neighbours' counts and shares take in part of that weight.", "The empty d shell of Sr is projected on for the shares, and not for the counts.", "The d shell of Sr is wide enough to take in part of the neighbours' states, so its weight at the Fermi level can be too high.", "These states are calculated without spin–orbit coupling, which would split Ir 5d."], "values": {"filled_shells": {"Rh 4d": {"electrons_per_atom": 8.6, "centre_eV": -2.38, "lower_mark_eV": -4.3, "upper_mark_eV": -0.9}, "Ir 5d": {"electrons_per_atom": 8.3, "centre_eV": -2.3, "lower_mark_eV": -4.2, "upper_mark_eV": -0.9}}, "states_at_the_fermi_level_per_eV_per_atom": 0.48, "mean_states_per_eV_per_atom_in_ranges_from_the_fermi_level": {"−1.5 to 0 eV": 1.0, "−0.3 to 0 eV": 0.49, "0 to 0.3 eV": 0.5, "0 to 1.5 eV": 0.54}, "shares_at_the_fermi_level_percent": {"Ir 5d": 29, "Rh 4d": 28, "Sr 4d": 23, "the rest": 20}, "states_at_the_fermi_level_per_eV_per_atom_of_its_element": {"Sr 4d": 0.22, "Rh 4d": 0.55, "Ir 5d": 0.55}}, "structure": {"cell": {"a": 4.521, "b": 4.759, "c": 10.303}, "sites": [["Sr", "2a", 0, 0, 0], ["Sr", "2b", 0.5, 0, 0.2919], ["Rh", "2a", 0, 0, 0.6829], ["Ir", "2b", 0.5, 0, 0.6055]], "relaxed_in": "r²SCAN", "starting_structure": "a calculated one from the Alexandria database"}, "ground_state": {"method": "r²SCAN", "program": "our DFT code", "energy_above_hull_meV_per_atom": 28, "magnetic_order": "none"}, "notes_on_the_results": {"notes": ["Within 1.5 eV of the Fermi level the density of states, per eV and atom and averaged over about 0.1 eV, is highest (2.00) at −1.35 eV. It stays above half of that from −2.83 to −0.98 eV, which reaches beyond those 1.5 eV. Within 1.5 eV of the Fermi level it is lowest (0.32) at +1.10 eV."]}, "run_times": {"this_property": ["Our DFT code, r²SCAN single point with density of states, 2 runs (4 atoms, 8×8×8 k-mesh, 15×15×15 k-mesh for the density of states): 21 s each on 16 vCPUs (AMD EPYC).", "Of these, the runs added for the analysis of the shells (methods run: r²SCAN) used 5.6 vCPU-minutes.", "Of these, the runs added for the analysis of the Fermi level (methods run: r²SCAN) used 5.6 vCPU-minutes.", "A calculation may also rest on runs that weren't added for it."]}}